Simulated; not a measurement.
{"formula": "SiC", "crystal": "3C-SiC", "space_group": "F-43m", "property": "how much a point defect lowers the lattice thermal conductivity", "of": {"defect": "Y on Si's site", "site": "4a (0, 0, 0)", "charge": 0, "unpaired_electrons": 1, "guest's_distance_from_that_site_in_r²SCAN_Å": 0.16, "masses_amu": {"Y": 88.9, "Si": 28.1}, "1e20_per_cm3_as_percent_of_the_atoms": 0.1}, "series": ["Defects on Si's site in 3C-SiC, at a charge of 0, as scatterers of heat", "Y on Si's site in 3C-SiC, at each charge, as a scatterer of heat", "Y on Si's site in different crystals, at a charge of 0, as a scatterer of heat"], "method": {"programs": "VASP 6.6.1 for the forces, phono3py 4.13 for three-phonon scattering and the Boltzmann equation, FourPhonon 1.3 for four-phonon scattering, and our own scripts for the sum over the three lowest branches, isotope scattering (by Tamura's formula), relaxations, force constants and T-matrix", "steps": ["The defect's spin and starting structure were taken from a separate search of ours in VASP, among several structures.", "It was relaxed in r²SCAN in supercells of 64 and 216 sites, and from r²SCAN's structure in HSE06 and in PBEsol in 64, each at that method's own lattice constants, with its spin held. Since one k-point can distort a defect in the small supercell, r²SCAN relaxed it there with 4 symmetric ones, and the force that one alone then leaves was taken out of the other two methods' relaxations. Its distances and stretching constants are given for the large supercell in r²SCAN, and for the small one in the other two. ", "In each of those, force constants were calculated for the guest and its first neighbours, and for any far-moved or spin-bearing atoms and their neighbours, by moves of ±0.02 Å, with symmetry used for equivalent atoms. In r²SCAN's small supercell that was done for the nearest 17 atoms, out to about the second neighbours, and every method takes the outer ones' part from there. HSE06 and PBEsol take the change from the small supercell to the large one from r²SCAN. Further out, to about 8 Å, the change in the force constants comes from the defect's strain and the pure crystal's third-order constants.", "Each phonon's rate of scattering is the T-matrix's, which holds to all orders for one defect in an endless crystal (after Mingo and others, 2010). It's averaged over the defect's orientations, multiplied by the concentration, and added to the phonon's other rates. A rate that is given for a frequency is a weighted mean over the phonons within about 12% of it, each scaled to it as the fourth power (or within about 20% and as the square, for the pure crystal's). So near a sharp resonance it can be far from the rate at that very frequency. Mass and bonds interfere, so their separate parts don't add up to the whole. A resonance here is a frequency at which one scattering channel's phase shift rises through an odd multiple of π/2, where that channel scatters as strongly as it can. It may be sharp or very broad, and is counted only if the shift goes on by at least 0.1π before it falls back. The shifts are found with the crystal's spectrum smoothed over about 0.2% of its highest frequency, so a resonance that needs a sharper feature of that spectrum, such as a flat band's edge, isn't counted. In 200 tests on coarser grids of frequencies and wavevectors, 96% gave the same result within 3%. In the others the lowest resonance moved by up to 60%, or was found on only one grid.", "The pure crystal was relaxed in each method, at 0 K and with no thermal expansion. HSE06's was relaxed in r²SCAN with the hybrid's change in the forces and stress added, as found in a supercell of 64 atoms.", "Its harmonic force constants come from moving each atom by ±0.02 Å, in r²SCAN in a supercell of 216 atoms. HSE06's and PBEsol's are those, plus the method's own difference from r²SCAN in 64 atoms. Each supercell has one k-point, away from Γ, and a cutoff of 420 eV. The dipoles' long-range part has VASP's Born charges in PBEsol, and the electronic permittivity in r²SCAN from our DFT code. It's multiplied by 1.02 in HSE06 and 0.92 in PBEsol, as fitted to their distant force constants.", "Its third- and fourth-order constants were fitted to the forces in small, randomly shaken supercells, in r²SCAN and in PBEsol. HSE06 has no fit of its own. It takes r²SCAN's, with the third order multiplied by 1.02, the ratio of the two methods' cubic forces in one shaken supercell.", "The conductivity is the lattice's alone, with three-phonon, four-phonon and natural isotope scattering, and is a mean over directions unless one is named. Relaxation times were summed over a mesh of 29,791 wavevectors, except in the three lowest branches, which our own script summed over 6,000 distinct ones that crowd towards Γ. There the three- and four-phonon rates are interpolated, with the three-phonon ones near Γ calculated on meshes two and four times as fine. For longer waves than were calculated, both are taken to fall as the square of the frequency. What the full solution of the Boltzmann equation adds to the relaxation times' result was taken from a mesh of 9,261 wavevectors, and the tunnelling between branches was added."], "known_error": "This method missed our pass mark against measurements at 300 K. For 11 impurities that give few free carriers, r²SCAN's added thermal resistivity is typically off by a factor of 1.6, either way, where the mark was 1.5. The worst three are off by 2.5 to 3, and the conductivity itself typically by 22%. Of 21 pairs of their samples that differ clearly, 15 are in the right order. A twelfth impurity gave no result. The change in the force constants is cut off beyond the nearest atoms, in every method alike. Against r²SCAN's own forces for a frozen sound wave, on ten dopants, that put the bonds' part of the scattering off by about 10% in the middle of the acoustic band, and by a typical factor of 1.5 (2.7 at worst) at the lowest frequencies tested, either way. Against published calculations of 12 defects, r²SCAN's added resistivity is within 40% for nine. For three shallow dopants it's about two to four times smaller than theirs, which we haven't explained."}, "results": {"r²SCAN": {"mean_conductivity_at_300_K_W_per_m_K": {"pure": 477, "1e17 per cm³": 473, "1e18 per cm³": 444, "1e19 per cm³": 341, "1e20 per cm³": 163, "1e21 per cm³": 44.3}, "defects_per_cm3_that_lower_it_by": {"a tenth": 1.7e+18, "half": 3.9e+19}, "with_1e20_defects_per_cm3": {"fall_at_300_K_percent": 66, "added_thermal_resistivity_at_300_K_m_K_per_kW": 4.0, "conductivity_at_300_K_with_part_of_the_scattering_W_per_m_K": {"the change of mass alone": 216, "the change of the bonds alone": 194}, "other_conductivities_W_per_m_K": {"at 200 K": {"pure": 921, "with_defects": 208}, "at 400 K": {"pure": 317, "with_defects": 136}, "at 600 K": {"pure": 190, "with_defects": 102}, "with boundaries that limit free paths to 20 nm, at 300 K": {"pure": 37.9, "with_defects": 29.7}, "with boundaries that limit free paths to 100 nm, at 300 K": {"pure": 115, "with_defects": 63.0}, "with boundaries that limit free paths to 1000 nm, at 300 K": {"pure": 282, "with_defects": 95.6}}, "below_which_half_of_the_heat_is_carried_by_relaxation_times_at_300_K": {"frequency_THz": {"pure": 5.7}, "free_path_nm": {"pure": 470}}, "mean_scattering_rates_of_phonons_at_300_K_per_ns": {"2 THz": {"by_the_defects": 2.0, "by_their_mass_alone": 0.37, "by_their_bonds_alone": 0.76, "in_the_pure_crystal": 1.9}, "3 THz": {"by_the_defects": 90, "by_their_mass_alone": 2.5, "by_their_bonds_alone": 5.5, "in_the_pure_crystal": 9.2}, "4 THz": {"by_the_defects": 240, "by_their_mass_alone": 14, "by_their_bonds_alone": 39, "in_the_pure_crystal": 8.1}, "6 THz": {"by_the_defects": 95, "by_their_mass_alone": 270, "by_their_bonds_alone": 220, "in_the_pure_crystal": 25}, "8 THz": {"by_the_defects": 100, "by_their_mass_alone": 100, "by_their_bonds_alone": 130, "in_the_pure_crystal": 28}, "12 THz": {"by_the_defects": 79, "by_their_mass_alone": 54, "by_their_bonds_alone": 56, "in_the_pure_crystal": 100}}}, "lowest_resonance": {"frequency_THz": 3.5}, "the_guest's_neighbours": [{"to": "3 C", "distance_Å": 2.21, "stretching_constant_eV_per_Å2": 11.6}, {"to": "1 C", "distance_Å": 2.23, "stretching_constant_eV_per_Å2": 9.7}], "Si's_neighbours_in_the_pure_crystal": [{"to": "4 C", "distance_Å": 1.89, "stretching_constant_eV_per_Å2": 10.0}], "principal_stiffnesses_against_moving_that_atom_alone_eV_per_Å2": {"Y": [18.1, 18.1, 22.4], "Si in the pure crystal": [26.3, 26.3, 26.3]}}, "HSE06": {"mean_conductivity_at_300_K_W_per_m_K": {"pure": 517, "1e17 per cm³": 512, "1e18 per cm³": 479, "1e19 per cm³": 362, "1e20 per cm³": 169, "1e21 per cm³": 45.6}, "defects_per_cm3_that_lower_it_by": {"a tenth": 1.5e+18, "half": 3.5e+19}, "with_1e20_defects_per_cm3": {"fall_at_300_K_percent": 67, "added_thermal_resistivity_at_300_K_m_K_per_kW": 4.0, "conductivity_at_300_K_with_part_of_the_scattering_W_per_m_K": {"the change of mass alone": 225, "the change of the bonds alone": 202}, "other_conductivities_W_per_m_K": {"at 200 K": {"pure": 986, "with_defects": 213}, "at 400 K": {"pure": 344, "with_defects": 141}, "at 600 K": {"pure": 207, "with_defects": 106}, "with boundaries that limit free paths to 20 nm, at 300 K": {"pure": 39.1, "with_defects": 30.4}, "with boundaries that limit free paths to 100 nm, at 300 K": {"pure": 121, "with_defects": 65.0}, "with boundaries that limit free paths to 1000 nm, at 300 K": {"pure": 305, "with_defects": 99.0}}, "below_which_half_of_the_heat_is_carried_by_relaxation_times_at_300_K": {"frequency_THz": {"pure": 5.8}, "free_path_nm": {"pure": 510}}, "mean_scattering_rates_of_phonons_at_300_K_per_ns": {"2 THz": {"by_the_defects": 1.9, "by_their_mass_alone": 0.37, "by_their_bonds_alone": 0.76, "in_the_pure_crystal": 1.9}, "3 THz": {"by_the_defects": 70, "by_their_mass_alone": 2.5, "by_their_bonds_alone": 5.3, "in_the_pure_crystal": 8.5}, "4 THz": {"by_the_defects": 290, "by_their_mass_alone": 13, "by_their_bonds_alone": 35, "in_the_pure_crystal": 7.4}, "6 THz": {"by_the_defects": 99, "by_their_mass_alone": 260, "by_their_bonds_alone": 240, "in_the_pure_crystal": 22}, "8 THz": {"by_the_defects": 110, "by_their_mass_alone": 100, "by_their_bonds_alone": 140, "in_the_pure_crystal": 28}, "12 THz": {"by_the_defects": 81, "by_their_mass_alone": 55, "by_their_bonds_alone": 56, "in_the_pure_crystal": 91}}}, "lowest_resonance": {"frequency_THz": 3.5}, "the_guest's_neighbours": [{"to": "3 C", "distance_Å": 2.19, "stretching_constant_eV_per_Å2": 12.2}, {"to": "1 C", "distance_Å": 2.21, "stretching_constant_eV_per_Å2": 10.4}], "Si's_neighbours_in_the_pure_crystal": [{"to": "4 C", "distance_Å": 1.88, "stretching_constant_eV_per_Å2": 10.5}], "principal_stiffnesses_against_moving_that_atom_alone_eV_per_Å2": {"Y": [18.3, 18.3, 22.7], "Si in the pure crystal": [27.0, 27.0, 27.0]}}, "PBEsol": {"no_result": "Relaxed in PBEsol with one k-point, it left r²SCAN's structure, so it was relaxed again with 4 symmetric ones. Its force constants, which have one k-point, then leave a distortion unstable, along which it gains under 1 meV with the symmetric ones. So that is probably the single k-point's doing, and no harmonic scattering rates can be given."}}, "agreement": "At 300 K, 1e20 of these defects per cm³ lower the mean conductivity by 66% in r²SCAN and 67% in HSE06. So the methods agree closely on the added resistivity, whose largest value is 1.01 times the smallest. Beside that of the Si that it replaces, the guest's mean stiffness is 26% lower in r²SCAN and 27% lower in HSE06. In r²SCAN and HSE06 the changes of mass and of the bonds scatter about equally. The lowest resonance is at 3.5 THz in r²SCAN and 3.5 THz in HSE06.", "structure": {"host": {"cell_in_Å": {"r²SCAN": {"a": 4.354}, "HSE06": {"a": 4.344}, "PBEsol": {"a": 4.358}}, "sites_in_r²SCAN": [["Si", "4a", 0.0, 0.0, 0.0], ["C", "4c", 0.25, 0.25, 0.25]], "starting_structure": "a measured one from the Crystallography Open Database"}, "the_guest's_place_in_r²SCAN_as_fractions_of_the_cell": [0.979, 0.021, 0.979], "nearby_atoms_in_r²SCAN_in_Å_from_the_guest_with_x_along_a_and_y_in_the_plane_of_a_and_b": [["Y", 0.0, 0.0, 0.0], ["C", 1.34, 1.14, 1.34], ["C", -1.14, -1.34, 1.34], ["C", 1.34, -1.34, -1.14], ["C", -1.29, 1.29, -1.29], ["Si", -2.17, -0.1, -2.17], ["Si", 0.1, 2.17, -2.17], ["Si", -2.17, 2.17, 0.1], ["Si", 2.31, 2.11, 0.12], ["Si", -2.11, -2.31, 0.12], ["Si", 0.12, -2.31, -2.11], ["Si", 2.31, -0.12, -2.11], ["Si", -2.11, -0.12, 2.31], ["Si", 0.12, 2.11, 2.31], ["Si", 2.3, -0.08, 2.3], ["Si", 0.08, -2.3, 2.3], ["Si", 2.3, -2.3, 0.08]]}, "notes": {"on all the methods": ["These values are for this defect alone, spread at random, with no clusters or precipitates. The higher concentrations may be far more than the crystal can dissolve.", "Scattering by the defect's spin, or by its hopping between equivalent distortions, is left out.", "Spin–orbit coupling is left out.", "In r²SCAN, the added resistivity at 1e20 per cm³ changes by 7% without the finest mesh of wavevectors, by relaxation times, and by 2.9% if the second neighbours' own force constants come from the strain alone.", "In the small supercell, one k-point leaves a force of up to 0.32 eV/Å in r²SCAN on the structure that was relaxed with several. So the defect feels its periodic images strongly there, and the other methods' differences from r²SCAN are less sure.", "The pure crystal's own force constants and scattering rates were calculated once beforehand, in 93 core-hours, which the runs below leave out."], "on r²SCAN": ["Left free, it lost some of the symmetry of r²SCAN's structure in the small supercell, but gained only 1 meV by that. The single k-point lacks that symmetry too and is the likely cause, so it was relaxed again with the symmetry held, and that is the structure used."]}, "run_times": ["r²SCAN relaxation in VASP, 3 runs (64 to 216 atoms): 515 to 1,509 s each on 32 vCPUs (AMD EPYC, Intel Xeon).", "r²SCAN relaxation in VASP (64 atoms): 78 s on 16 vCPUs (Intel Xeon).", "r²SCAN force constants in VASP (64 atoms): 1,638 s on 16 vCPUs (AMD EPYC).", "the change in the force constants, and the supercell's stability, 8 runs: 1 to 3 s each on 4 vCPUs (AMD EPYC, Intel Xeon).", "r²SCAN force constants in VASP, 4 runs (216 atoms): 1,746 to 3,357 s each on 32 vCPUs (AMD EPYC, Intel Xeon).", "the T-matrix, and the Boltzmann equation in phono3py, 2 runs: 322 to 420 s each on 16 vCPUs (AMD EPYC, Intel Xeon).", "the scattering's phase shifts, for any resonances, 2 runs: 75 to 76 s each on 16 vCPUs (AMD EPYC).", "HSE06 relaxation in VASP (64 atoms): 495 s on 16 vCPUs (AMD EPYC).", "HSE06 single point, with the orbitals' phases, in VASP (64 atoms): 283 s on 16 vCPUs (AMD EPYC).", "HSE06 force constants in VASP, 2 runs (64 atoms): 929 to 1,810 s each on 16 vCPUs (AMD EPYC).", "PBEsol relaxation in VASP, 5 runs (64 atoms): 48 to 255 s each on 16 vCPUs (AMD EPYC, Intel Xeon).", "PBEsol force constants in VASP, 5 runs (64 atoms): 240 to 2,109 s each on 16 vCPUs (AMD EPYC, Intel Xeon).", "PBEsol relaxation in VASP, 3 runs (64 atoms): 141 to 635 s each on 32 vCPUs (AMD EPYC, Intel Xeon)."]}